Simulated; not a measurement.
{"step": "TiCpCl3* → TiCl3* + (Cp)*", "abbreviations": {"Cp": "cyclopentadienyl, C5H5"}, "face": "TiSi(210)", "about": "Part of a network of reactions for the thermal atomic layer deposition of TiSi on itself. The slab was cut from the crystal at rev-vdW-DF2's lattice (a = 6.520, b = 3.632, c = 4.994 Å), and is 8.2 Å thick, with its lowest 56% of atoms held and Si outermost. In rev-vdW-DF2 it had the lowest surface energy of 38 endings of 9 low-index faces that aren't polar, each in its smallest cell, at chemical potentials midway between those of the film's equilibria with its two neighbouring solids. In rev-vdW-DF2's tests of this slab with Cl, CO and an adatom, a finer k-mesh than the energies' moved an energy of adsorption by up to 0.005 eV (0.3%), a wider cell (where the site was the same) by 0.006 eV (0.4%), and more held layers by 0.03 eV (1.6%), where the percentages are of those energies' mean size.", "method": "Plane-wave PAW DFT in our DFT code. rev-vdW-DF2 made the structures and vibrations, from starts that learned potentials proposed, and r²SCAN+rVV10, optB88-vdW and RPBE are single points on those structures. optB88-vdW is close kin to rev-vdW-DF2, so their agreement shows little, and RPBE has no dispersion, so it binds large fragments too weakly. A star marks what is adsorbed. Each fragment is alone in its cell on a clean face, where a film that grows is crowded and rough. Energies are electronic, with no zero-point energy unless they say so. The slab is Ti32Si32, with its lowest 36 atoms held, in a cell of 0.97 nm² by 27.5 Å, with a dipole correction. Its k-mesh is 2×2 shifted for structures and 3×3 shifted for energies, which are extrapolated from a Gaussian smearing of 0.2 eV. Each energy had a search for lower electronic states. rev-vdW-DF2's also tested for a magnet, and the other methods have spin only where it found one. Wavenumbers are with the slab held still, so by the reduced mass the stretch of a bond to one of its atoms is too low, by up to about half where that atom is much the lighter. Reactants and products are each at their lowest found, and apart, from runs that aren't among those timed here. For a metal complex that any cycle doses, a whole silane, H2, O2, O3 and N2O, that is only among the forms in which it lands from the gas. Free molecules and solids were relaxed in rev-vdW-DF2 too, in cells and meshes of their own, and each method has one cutoff for them and the slab. Atoms count as bonded within 1.22 times the sum of their covalent radii plus 0.1 Å, and hollows of different stacking aren't told apart.", "search": "The learned potential PET-MAD began 32 scans, and refined the lowest, which it also tried at 24 other places. Another learned potential climbed from 32 copies of the lowest tops. DFT tried 1 of the lowest paths, and a lower one may exist. Moves between sites and conformers are taken to be faster than the step. One calculator jumped between all these structures, which is the likely cause of any warning on its trajectory's energy.", "known_errors": ["Against 15 barriers of small molecules on Ru, Rh, Ir and NiAl, derived from measurements (three are those of functionals that match molecular beams, one of them RPBE), the mean absolute error was 0.41 eV (46% of the mean size) in rev-vdW-DF2, 0.50 (55%) in r²SCAN+rVV10, 0.35 (39%) in optB88-vdW and 0.16 (18%) in RPBE. On average rev-vdW-DF2 put the 7 from the gas 0.56 eV (77%) too low, the 5 splittings on the surface 0.29 eV (31%) too low and the 3 recombinations 0.28 eV (22%) too high. In rev-vdW-DF2, 29 differences between them of over 0.2 eV (0.87 on average) were 58% off, and 86% had the right sign. So rev-vdW-DF2 missed our pass mark (0.2 eV and 25%, with differences under 50% off and 85% right in sign). RPBE met it. Trends between faces are barely tested. No measured case had a halogen, a precursor or a large ligand, or was on Mo or a silicide.", "In all 26 whole reactions that were checked against tabulated enthalpies (of metal halides, carbonyls and RuO₄), all four methods put the way from the gaseous precursor to the film too far uphill, by a mean 1.6 to 1.9 eV a molecule (47% to 57% of the mean size). Their spread doesn't show this error, and how it's shared among the steps is unknown.", "A random 162 steps were searched again on PET-MAD alone, about three times as hard and from another seed. In rev-vdW-DF2 its top was over 0.1 eV lower (about 14% of a typical barrier) in 24, and that much higher in 11. Only 10 of the lower ones were converged saddles that lead to the products, and those were at most 0.5 eV lower.", "As a test of the program alone, VASP made r²SCAN+rVV10 single points on the same structures for 1099 steps of smaller fragments without spin. Its barriers differed from our DFT code's by a mean 0.004 eV (0.6% of their mean size), and by at most 0.03."], "outcome": "The top is a saddle that was converged on DFT's forces, with a negative curvature along its mode. DFT relaxations from its two sides gave the structures before and after it. Those could stop at 0.05 eV/Å, so either may be a shelf and no true minimum. It's the highest point of a path of several stages, not all of which DFT followed. The reactants are still whole on both sides of this saddle, so it only changes how they're bound. A further search went on from there towards the products, and its top lies 0.28 eV lower in rev-vdW-DF2.", "top_above_the_reactants_eV": {"rev-vdW-DF2": 0.77, "r²SCAN+rVV10": 0.85, "optB88-vdW": 0.79, "RPBE": 0.88, "range": "0.11 eV, 13% of their mean size (0.08 eV without RPBE)"}, "top_above_the_free_molecule_eV": {"rev-vdW-DF2": -1.31, "r²SCAN+rVV10": -1.24, "optB88-vdW": -1.37, "RPBE": 0.6, "range": "1.97 eV, 174% of their mean size (0.13 eV without RPBE)", "signs": "differ, but only by RPBE's"}, "reaction_energy_eV": {"rev-vdW-DF2": -0.35, "r²SCAN+rVV10": -0.28, "optB88-vdW": -0.29, "RPBE": -0.33, "range": "0.07 eV, 22% of their mean size (0.07 eV without RPBE)", "signs": "agree"}, "rates": {"about": "By transition-state theory, at kT/h over the highest in free energy of the top and the two sides, with no tunnelling, diffusion or count of equivalent paths. Where two fragments meet, a constant is per site, and is to be multiplied by both coverages. The adsorbate's atoms vibrate harmonically on a rigid slab, with imaginary modes and those under 50 cm⁻¹ raised to that, which understates the entropy of what is loosely bound.", "°C": [200, 300, 400], "forward": {"rev-vdW-DF2_zero_point_change_to_the_top_eV": -0.07, "rev-vdW-DF2_prefactor_over_the_top_at_300_°C_per_s": "6.5e+12", "log10_rate_constant_per_s": {"rev-vdW-DF2": [5.2, 6.6, 7.6], "r²SCAN+rVV10": [4.5, 6.0, 7.0], "optB88-vdW": [5.1, 6.5, 7.5], "RPBE": [4.1, 5.7, 6.8], "range": [1.1, 0.9, 0.8], "range_without_RPBE": [0.7, 0.6, 0.6]}}, "backward": {"rev-vdW-DF2_zero_point_change_to_the_top_eV": -0.05, "rev-vdW-DF2_prefactor_over_the_top_at_300_°C_per_s": "6.4e+12", "log10_rate_constant_per_s": {"rev-vdW-DF2": [1.3, 3.4, 4.8], "r²SCAN+rVV10": [1.3, 3.4, 4.8], "optB88-vdW": [1.9, 3.8, 5.2], "RPBE": [0.5, 2.7, 4.2], "range": [1.4, 1.1, 1.0], "range_without_RPBE": [0.6, 0.4, 0.4]}}, "from_the_gas": {"about": "Of an ideal gas that is trapped at every collision, and then either leaves or takes this step, on 15 sites a nm².", "collisions_per_site_and_s_at_10_Pa": [5500.0, 5000.0, 4600.0], "log10_chance_per_collision": {"rev-vdW-DF2": [0.0, 0.0, 0.0], "r²SCAN+rVV10": [0.0, 0.0, 0.0], "optB88-vdW": [0.0, 0.0, 0.0], "RPBE": [-12.0, -10.8, -9.9], "range": [12.0, 10.8, 9.9], "range_without_RPBE": [0.0, 0.0, 0.0]}}}, "in_rev-vdW-DF2": {"apart": {"TiCpCl3*": "Ti to 1 Si; Cl to 1 Ti (×3)", "TiCl3*": "Ti to 2 Si and 3 Ti; Cl to 1 Ti (×3)", "(Cp)*": "C to 1 Ti (×5)"}, "along_the_path": {"before": {"eV_against_the_top_on_the_structures_mesh": -0.6, "parting_Ti1–C8_Å": 2.39, "bonded": "Ti to 2 Si and 1 Ti; Cl to 1 Ti (×3)"}, "top": {"eV_against_the_top_on_the_structures_mesh": 0.0, "parting_Ti1–C8_Å": 2.28, "bonded": "Ti to 2 Si and 2 Ti; Cl to 1 Ti (×3)"}, "after": {"eV_against_the_top_on_the_structures_mesh": -0.57, "parting_Ti1–C8_Å": 2.4, "bonded": "Ti to 2 Si and 3 Ti; C to 1 Ti; Cl to 1 Ti (×3)"}}, "at_the_top": {"bonds_to_the_slab_Å": {"Ti1–Si(s)": [2.57, 2.79], "Ti1–Ti(s)": [3.19, 3.31], "Cl12–Ti(s)": [2.56], "Cl13–Ti(s)": [2.36], "Cl14–Ti(s)": [2.38]}, "own_bonds_Å": {"C2–C4": 1.41, "Ti1–C6": 2.6, "C4–C6": 1.42, "Ti1–C8": 2.28, "C6–C8": 1.44, "C2–C10": 1.41, "C8–C10": 1.42, "Ti1–Cl12": 2.44, "Ti1–Cl13": 2.52, "Ti1–Cl14": 2.48}, "bader_charge_e": -0.78, "bader_charges_e": {"Ti1": 1.55, "C2": -0.05, "C4": -0.09, "C6": -0.17, "C8": -0.24, "C10": -0.07, "Cl12": -0.65, "Cl13": -0.63, "Cl14": -0.63}, "work_function_eV": {"clean": 4.59, "with_it": 4.71}, "d_band_centre_of_the_bonded_atoms_when_clean_eV": 1.03, "largest_move_of_a_slab_atom_Å": 0.2, "wavenumbers_cm-1": "102i 50 52 74 80 94 131 137 154 171 180 192 209 225 246 264 277 326 582 592 725 747 752 808 815 840 878 987 1000 1033 1053 1111 1237 1317 1328 1408 1420 3007 3104 3122 3131 3145", "structure_Å": "Ti1 0.00 0.00 1.74; C2 -1.89 -2.39 3.15; H3 -1.90 -3.48 3.13; C4 -2.79 -1.53 2.49; H5 -3.70 -1.83 1.97; C6 -2.40 -0.18 2.73; H7 -2.97 0.70 2.47; C8 -1.27 -0.22 3.62; H9 -0.89 0.62 4.20; C10 -0.95 -1.59 3.85; H11 -0.14 -1.96 4.47; Cl12 2.11 1.22 1.92; Cl13 -0.74 2.39 2.10; Cl14 1.59 -1.86 2.12; Si(s) -0.05 0.16 -0.83; Ti(s) 1.64 -1.86 -0.26; Ti(s) -0.65 2.56 -0.26; Si(s) -0.98 -1.90 -0.06; Ti(s) 2.25 1.28 -0.64"}}, "run_times": ["a search for a fragment's poses with the learned potential PET-MAD (78 atoms): 855 s on 16 vCPUs (AMD EPYC).", "a search for a step's saddles with the learned potential PET-MAD, 2 runs (78 atoms): 791 to 1,272 s each on 16 vCPUs (Intel Xeon).", "rev-vdW-DF2 search for a saddle and its ends in our DFT code, with the learned potential PET-MAD choosing the steps, 2 runs (78 atoms): 407 to 533 s each on 16 vCPUs (AMD EPYC).", "rev-vdW-DF2 relaxation of a slab in our DFT code (64 atoms): 52 s on 16 vCPUs (Intel Xeon).", "rev-vdW-DF2 single point on a slab in our DFT code, with a search for lower electronic states, 3 runs (64 to 78 atoms): 33 to 312 s each on 16 vCPUs (AMD EPYC, Intel Xeon).", "r²SCAN+rVV10 single point on a slab in our DFT code, with a search for lower electronic states, 2 runs (64 to 78 atoms): 89 to 132 s each on 16 vCPUs (AMD EPYC, Intel Xeon).", "optB88-vdW single point on a slab in our DFT code, with a search for lower electronic states, 2 runs (64 to 78 atoms): 43 to 51 s each on 16 vCPUs (Intel Xeon).", "RPBE single point on a slab in our DFT code, with a search for lower electronic states, 2 runs (64 to 78 atoms): 33 to 93 s each on 16 vCPUs (AMD EPYC).", "searches for saddles and their ends with a learned potential, and not DFT (78 atoms): 38 s on one shared H100.", "rev-vdW-DF2 force constants of an adsorbate by finite differences in our DFT code, 3 runs (78 atoms): 233 to 1,117 s each on 16 vCPUs (AMD EPYC, Intel Xeon)."]}